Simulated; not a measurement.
{"formula": "HfAuZn3", "space_group": "Pnma", "property": "plasma frequency and Fermi velocity", "method": {"name": "r²SCAN", "program": "The DFT code and BoltzTraP2 26.3.1", "known_error": "In our tests on 28 metals, its plasma frequencies missed the measured ones by 13% in the median and were mostly too high, most of all in the magnets Fe and FeSn, at 1.7 and 2.6 times the measured."}, "notes": ["BoltzTraP2 interpolated the bands from 5280 irreducible k-points. The sums over the Fermi surface are at 300 K, without spin–orbit coupling. The plasma frequency is Drude's, unscreened. All electrons are taken to have one mean free path λ, which isn't calculated. Correlations that make electrons heavier are left out."], "structure": {"cell": {"a": 8.866, "b": 3.143, "c": 11.981}, "sites": [["Hf", "4c", 0.1444, 0.25, 0.02], ["Au", "4c", 0.1251, 0.25, 0.636], ["Zn", "4c", 0.1081, 0.25, 0.4162], ["Zn", "4c", 0.377, 0.25, 0.3208], ["Zn", "4c", 0.3879, 0.25, 0.7302]], "relaxed_in": "r²SCAN", "starting_structure": "a calculated one from the Alexandria database"}, "values": {"plasma_frequency_eV": 3.51, "rms_fermi_velocity_1e5_m_per_s": 4.65, "resistivity_times_mean_free_path_1e-16_ohm_m2": 20.1, "lowest_plasma_frequency_eV": 2.73, "highest_plasma_frequency_eV": 4.48, "resistivity_times_mean_free_path_along_best_axis_1e-16_ohm_m2": 14.1, "resistivity_times_mean_free_path_along_worst_axis_1e-16_ohm_m2": 29.9}, "ground_state": {"method": "r²SCAN", "program": "dft", "energy_above_hull_meV_per_atom": 80, "magnetic_order": "none"}, "notes_on_the_results": {"notes": ["The plasma frequency is 4.48 eV along b, 3.08 along c and 2.73 along a, with a root mean square of 3.51. On their own k-mesh, these sums have 0.36 states per eV and atom at the Fermi level.", "The resistivity times λ is 14.1 × 10⁻¹⁶ Ω m² along b, 22.5 along c and 29.9 along a, with a harmonic mean of 20.1."]}, "run_times": {"this_property": ["r²SCAN single point with band energies, 16 runs (20 atoms, 162 k-points): from 32 s (bands at 50 k-points) to 3.7 min (bands at 969 k-points) on 16 vCPUs (Intel Xeon), summing to 32 min.", "BoltzTraP2, band interpolation and Boltzmann transport, 5 runs (20 atoms): from 4 s (11 bands, 308 irreducible k-points) to 30 s (11 bands, 1,938 irreducible k-points) on 4 vCPUs (AMD EPYC), summing to 53 s.", "BoltzTraP2, band interpolation and Boltzmann transport (20 atoms, 11 bands, 5,280 irreducible k-points): 86 s on 32 vCPUs (AMD EPYC).", "Together these used 9.5 vCPU-hours."]}}